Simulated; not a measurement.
{"formula": "La4YTe5", "space_group": "I4/mmm", "property": "electric field gradients and quadrupole couplings", "method": {"name": "r²SCAN+rVV10", "program": "dft", "known_error": "In our tests on 74 crystals, 83 quadrupole couplings of various elements lay typically 10% from the measured ones, and within 25% four times in five, though small ones can be far off."}, "notes": ["The gradients are for atoms at rest. Vzz is the tensor's principal value of largest size. A coupling is the size of eQVzz/h, for the isotope's tabulated quadrupole moment Q (Stone, IAEA, INDC(NDS)-0833, 2021). A site's number counts its element's sites in the structure's order.", "Spin–orbit coupling is left out, which can move the gradients at and beside Te. In our tests it moved some heavy elements' by next to nothing, and Bi's in Bi₂Se₃ by over half.", "The remaining notes are on the crystal's structure and ground state.", "Another structure of this formula, one from Alexandria in space group I4/m, lies 6 meV per atom below the crystal."], "caution": "Some of these results are doubtful; see the notes after them.", "structure": {"cell": {"a": 4.527, "c": 32.003}, "sites": [["La", "4e", 0, 0, 0.1964], ["La", "4e", 0, 0, 0.3989], ["Y", "2a", 0, 0, 0], ["Te", "2b", 0, 0, 0.5], ["Te", "4e", 0, 0, 0.0954], ["Te", "4e", 0, 0, 0.2979]], "relaxed_in": "r²SCAN+rVV10", "starting_structure": "a calculated one from the Alexandria database"}, "values": {"sites": {"La1": {"Vzz_1e21_V_per_m2": 2.39, "asymmetry": 0.0, "Vzz_axis": "along c (towards a neighbouring Te)", "isotope": "139La", "quadrupole_coupling_size_MHz": 11.9, "highest_NQR_line_MHz": 2.55}, "La2": {"Vzz_1e21_V_per_m2": 0.93, "asymmetry": 0.0, "Vzz_axis": "along c (towards a neighbouring Te)", "isotope": "139La", "quadrupole_coupling_size_MHz": 4.64, "highest_NQR_line_MHz": 0.994}, "Y": {"Vzz_1e21_V_per_m2": -4.19, "asymmetry": 0.0}, "Te1": {"Vzz_1e21_V_per_m2": -9.44, "asymmetry": 0.0}, "Te2": {"Vzz_1e21_V_per_m2": 2.69, "asymmetry": 0.0}, "Te3": {"Vzz_1e21_V_per_m2": 1.58, "asymmetry": 0.0}}}, "ground_state": {"method": "r²SCAN+rVV10", "program": "dft", "energy_above_hull_meV_per_atom": 20, "magnetic_order": "none"}, "notes_on_the_results": {"notes": ["At Y, Te1, Te2 and Te3, a coarser mesh of k-points may change the gradient by up to a quarter, or by 0.04 × 10²¹ V/m² where it is small."]}, "run_times": {"this_property": ["r²SCAN+rVV10 single point with electric field gradients, 2 runs (10 atoms): 20 s (675 k-points) and 32 s (1,323 k-points) on 16 vCPUs (AMD EPYC)."]}}